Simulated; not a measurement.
{"formula": "BaZnO2", "space_group": "P3_121", "property": "core-level binding energy in X-ray photoemission", "of": {"line": "Ba 3d5/2"}, "method": {"name": "HSE06 without the valence electrons' spin–orbit coupling, with a core electron taken out of one atom in a supercell of 72 atoms, and the valence electrons relaxed (ΔSCF)", "program": "dft", "known_error": "In our tests without moments, this calculation in HSE06 put 15 measured lines of elements past Ti too low by 0.4 to 2.8 eV, and in our runs it put the 3d lines of Ba and Cs about 5 eV below estimates that add r²SCAN's shift to the metal's measured line, so only differences between one element's crystals should be set against measurements."}, "notes": ["The hole leaves the supercell charged. The DFT code adds 0.48 eV for its periodic images, with the electrons' permittivity of 3.9 that it gives in r²SCAN.", "Counted from the valence band's top, an energy tells as much of that top as of the atom's charge, and a spectrum that is counted from the Fermi level would lie higher.", "The energies are the calculation's own, with no measured line to set their scale. In the supercell, the DFT code's search for a lower state of the electrons was off. Satellites, vibrations and surfaces are left out.", "The remaining notes are on the crystal's structure and ground state.", "The gap in r²SCAN is typically 20 to 30% too narrow, by our tests."], "values": {"binding_energy_from_the_valence_band_top_eV": 773.53, "counted_from": "the valence band's top"}, "structure": {"cell": {"a": 5.88, "c": 6.729}, "sites": [["Ba", "3a", 0.3458, 0, "1/3"], ["Zn", "3b", 0.4162, 0, "5/6"], ["O", "6c", 0.1269, 0.7035, 0.9592]], "relaxed_in": "r²SCAN", "starting_structure": "a measured one from the Crystallography Open Database"}, "ground_state": {"method": "r²SCAN", "program": "dft", "energy_above_hull_meV_per_atom": 0, "magnetic_order": "none"}, "notes_on_the_results": {"notes": ["The same calculation in plain r²SCAN gives 777.17 eV. Part of that difference is the core's own, and alike in all of the element's crystals."]}, "run_times": {"this_property": ["HSE06 single point (12 atoms, 18 k-points): 11 s on 16 vCPUs (Intel Xeon).", "r²SCAN DFPT permittivity and Born charges with their ground state (12 atoms, 5×5×5 k-mesh, 5×5×5 k-mesh for the density and further k-points of its own for the field's response): 13 s on 16 vCPUs (AMD EPYC).", "pydefect, image-charge correction: 2 s on 4 vCPUs (AMD EPYC).", "HSE06 ΔSCF core-level binding energy from a ground state and a spin-polarised core-hole run (72 atoms, 3 k-points): 35 min on 16 vCPUs (Intel Xeon).", "r²SCAN single point (12 atoms, 18 k-points): 6 s on 4 vCPUs (AMD EPYC).", "r²SCAN ΔSCF core-level binding energy from a ground state and a spin-polarised core-hole run (72 atoms, 3 k-points): 1.7 min on 16 vCPUs (AMD EPYC).", "Together these used 9.9 vCPU-hours."]}}